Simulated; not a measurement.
{"material": "amorphous Mg₀.₆Zr₀.₄O₁.₄ on Ge₇Sn", "family": "amorphous insulators on silicon, germanium and other cubic channels", "design": {"channel": "Ge7Sn", "host": "Mg", "guest": "Zr", "share": 0.4, "nitrogen": 0}, "what": "one cell of amorphous Mg₀.₆Zr₀.₄O₁.₄", "formula": "Mg28Zr19O66", "method": "Quenched from the melt with the learned potential PET-MAD, which also gave the vibrations, and relaxed with its cell in r²SCAN (our DFT code). The gap with vibrations is from one snapshot, so its difference from the gap at rest is noisy. A gap is at Γ. It passes over one filled level for every 20 anions, and up to as many empty ones that are spread over fewer than ten atoms. The optical permittivity is from r²SCAN in VASP.", "check_against_measurements": {"summary": "This method failed its check, against internal photoemission from one group on 12 channels and photoemission from seven groups on silicon. Between channels, a change in the insulator's conduction edge over the channel's valence edge was 0.68 eV off (root mean square), where 0.5 was allowed and predicting no change gives 0.70. A change of insulator was 0.69 eV off for electrons, against 0.64, and 0.87 for holes, against 0.92. Without silica, both were about twice as far off as predicting no change. Against internal photoemission, the conduction edges of insulators other than silica lay 0.5 eV too low on silicon, on average, and 0.5 eV too high on germanium. Barriers for holes were 0.7 eV too high on average, and Al₂O₃'s and HfO₂'s on silicon 0.9 to 2.3 eV too high. Nine of the alloy channels weren't compared, SiGe among them. The channel's gap, which the barrier for electrons subtracts, is unchecked, as are the density, the permittivity and the bonds.", "properties": {}}, "caveats": ["By our own rule, a cell is partly crystallised if its cations' strongest Bragg peak is over half a perfect crystal's. Glassy ones have 0.15 to 0.4 of it, and some lie between.", "The hybrid's gaps of these glasses can miss those of real films by about 2 eV either way. Silica's is 9.9 eV against a measured 8.9 (Afanas'ev and Stesmans, 2000)."], "quench_ps": 14.7, "partly_crystallised": false, "density_g_cm3": 4.16, "optical_permittivity_zz": 3.645, "gap_ev": {"r2scan": 4.229, "hse06": 5.278, "dielectric_dependent_pbe0": 6.26, "dielectric_dependent_pbe0_with_vibrations": 5.985}, "cations": {"Mg": {"anions_around": 4.857, "median_bond_angstrom": 2.04}, "Zr": {"anions_around": 6.158, "median_bond_angstrom": 2.116}}, "largest_force_left_ev_angstrom": 0.032, "structure_from_learned_potential": {"lattice_angstrom": [[11.156, 0.0, 0.0], [0.0, 11.156, 0.0], [0.0, 0.0, 11.156]], "sites_fractional": [["Zr", 0.8649, 0.4092, 0.0055], ["Mg", 0.2057, 0.8348, 0.4013], ["Mg", 0.2137, 0.1879, 0.7084], ["Mg", 0.1154, 0.6902, 0.5986], ["Mg", 0.6215, 0.9373, 0.2735], ["O", 0.5214, 0.2224, 0.1698], ["O", 0.8719, 0.7738, 0.2167], ["O", 0.3592, 0.8405, 0.4943], ["Mg", 0.8001, 0.5902, 0.5306], ["Zr", 0.6496, 0.0688, 0.7944], ["O", 0.0186, 0.8829, 0.009], ["O", 0.6538, 0.6162, 0.4241], ["Mg", 0.5725, 0.5562, 0.0068], ["O", 0.2248, 0.2558, 0.267], ["O", 0.5809, 0.6583, 0.8532], ["O", 0.711, 0.3812, 0.3155], ["O", 0.8438, 0.7587, 0.8611], ["O", 0.7426, 0.9432, 0.6686], ["O", 0.4666, 0.4118, 0.0238], ["Mg", 0.1456, 0.234, 0.9748], ["O", 0.6913, 0.4304, 0.9674], ["Zr", 0.5286, 0.5534, 0.7138], ["Mg", 0.6902, 0.1079, 0.065], ["Mg", 0.6449, 0.3666, 0.1492], ["O", 0.0661, 0.1458, 0.1172], ["O", 0.4258, 0.3453, 0.3528], ["Zr", 0.2658, 0.2516, 0.4574], ["O", 0.1202, 0.2004, 0.5546], ["O", 0.3501, 0.5942, 0.7117], ["Mg", 0.884, 0.4257, 0.3544], ["O", 0.5405, 0.0709, 0.6508], ["Zr", 0.7059, 0.7765, 0.7464], ["Mg", 0.8106, 0.186, 0.2628], ["O", 0.6716, 0.0965, 0.3225], ["O", 0.3112, 0.2388, 0.0226], ["O", 0.8701, 0.4057, 0.5336], ["O", 0.8659, 0.7335, 0.6191], ["Zr", 0.201, 0.8432, 0.1261], ["O", 0.3031, 0.5061, 0.1837], ["Zr", 0.9533, 0.046, 0.0214], ["O", 0.8387, 0.1737, 0.6203], ["Mg", 0.3891, 0.0013, 0.5696], ["O", 0.5873, 0.4386, 0.5843], ["Mg", 0.9219, 0.6244, 0.7605], ["Mg", 0.0709, 0.4506, 0.8471], ["O", 0.5971, 0.9191, 0.4508], ["O", 0.8387, 0.03, 0.1602], ["O", 0.6083, 0.8955, 0.8596], ["O", 0.5758, 0.7173, 0.6228], ["Mg", 0.0638, 0.3074, 0.212], ["Mg", 0.3355, 0.3864, 0.9041], ["O", 0.5602, 0.1394, 0.9374], ["O", 0.0763, 0.6869, 0.1156], ["O", 0.3645, 0.1035, 0.42], ["O", 0.7072, 0.7125, 0.0607], ["O", 0.5744, 0.9714, 0.1056], ["Mg", 0.1419, 0.525, 0.0957], ["Zr", 0.1503, 0.9342, 0.8074], ["O", 0.7579, 0.5473, 0.7103], ["O", 0.3044, 0.994, 0.1296], ["O", 0.4233, 0.5943, 0.3914], ["O", 0.1087, 0.9291, 0.2685], ["O", 0.9509, 0.5626, 0.9249], ["O", 0.13, 0.67, 0.4198], ["O", 0.9865, 0.9717, 0.733], ["Zr", 0.6908, 0.0708, 0.5088], ["Zr", 0.5703, 0.8147, 0.0182], ["O", 0.285, 0.7469, 0.2489], ["Mg", 0.9593, 0.242, 0.5064], ["Mg", 0.5148, 0.1814, 0.3466], ["Mg", 0.5727, 0.3156, 0.9045], ["O", 0.0857, 0.8589, 0.5341], ["O", 0.3442, 0.2701, 0.6186], ["O", 0.1949, 0.3322, 0.8085], ["O", 0.0547, 0.375, 0.038], ["O", 0.0727, 0.5444, 0.6945], ["O", 0.2561, 0.8468, 0.9431], ["Mg", 0.9297, 0.1399, 0.7727], ["Zr", 0.2948, 0.6832, 0.8649], ["Mg", 0.5157, 0.2705, 0.6423], ["Zr", 0.7869, 0.3645, 0.6858], ["O", 0.5814, 0.533, 0.1944], ["O", 0.4326, 0.6968, 0.0283], ["O", 0.0786, 0.1092, 0.8762], ["Zr", 0.7291, 0.6441, 0.251], ["O", 0.867, 0.5971, 0.37], ["O", 0.8116, 0.0841, 0.9042], ["O", 0.9467, 0.2625, 0.3341], ["O", 0.8604, 0.9901, 0.4369], ["O", 0.7894, 0.2632, 0.1022], ["O", 0.2258, 0.435, 0.4907], ["Mg", 0.4327, 0.0953, 0.0592], ["Mg", 0.2322, 0.4472, 0.6642], ["Mg", 0.9273, 0.9302, 0.2811], ["Zr", 0.3741, 0.3368, 0.1654], ["O", 0.47, 0.3997, 0.7901], ["O", 0.6048, 0.2297, 0.4929], ["O", 0.2685, 0.0192, 0.7119], ["O", 0.8497, 0.5414, 0.1343], ["O", 0.6578, 0.2562, 0.7574], ["O", 0.5719, 0.768, 0.2594], ["Mg", 0.1951, 0.0855, 0.227], ["Mg", 0.4305, 0.6454, 0.206], ["O", 0.2248, 0.5402, 0.9339], ["O", 0.9084, 0.337, 0.821], ["Mg", 0.005, 0.65, 0.2835], ["Zr", 0.2383, 0.5457, 0.3568], ["Zr", 0.5695, 0.449, 0.4041], ["Zr", 0.9257, 0.9028, 0.5823], ["Zr", 0.511, 0.757, 0.4534], ["Zr", 0.9067, 0.7125, 0.031], ["O", 0.1672, 0.7598, 0.7563], ["O", 0.08, 0.4828, 0.2674]]}, "structure_after_r2scan": {"lattice_angstrom": [[10.867, -0.225, 0.029], [-0.225, 11.31, 0.136], [0.029, 0.136, 11.274]], "sites_fractional": [["Zr", 0.8697, 0.4152, 0.0041], ["Mg", 0.2123, 0.8332, 0.3911], ["Mg", 0.2086, 0.1853, 0.717], ["Mg", 0.1559, 0.6943, 0.5984], ["Mg", 0.6246, 0.9463, 0.2801], ["O", 0.5199, 0.233, 0.1732], ["O", 0.8758, 0.7713, 0.213], ["O", 0.3527, 0.8301, 0.5059], ["Mg", 0.796, 0.589, 0.5311], ["Zr", 0.6411, 0.0678, 0.8007], ["O", 0.0234, 0.8823, 0.9967], ["O", 0.651, 0.6265, 0.4238], ["Mg", 0.5735, 0.5649, 0.0086], ["O", 0.219, 0.2506, 0.269], ["O", 0.5424, 0.6524, 0.8457], ["O", 0.7111, 0.406, 0.3185], ["O", 0.8345, 0.7511, 0.859], ["O", 0.7435, 0.9456, 0.6783], ["O", 0.4618, 0.4206, 0.0209], ["Mg", 0.1353, 0.2418, 0.9657], ["O", 0.691, 0.4357, 0.9752], ["Zr", 0.5242, 0.5418, 0.7031], ["Mg", 0.6899, 0.116, 0.0658], ["Mg", 0.6523, 0.3735, 0.1551], ["O", 0.0538, 0.1524, 0.1099], ["O", 0.4187, 0.345, 0.3551], ["Zr", 0.2598, 0.2347, 0.4607], ["O", 0.1128, 0.1778, 0.5616], ["O", 0.345, 0.5814, 0.697], ["Mg", 0.8922, 0.4281, 0.3589], ["O", 0.5388, 0.062, 0.6559], ["Zr", 0.6937, 0.7834, 0.7523], ["Mg", 0.8241, 0.1725, 0.2572], ["O", 0.6753, 0.1028, 0.3279], ["O", 0.303, 0.2478, 0.0248], ["O", 0.8782, 0.4016, 0.5369], ["O", 0.8458, 0.7324, 0.6225], ["Zr", 0.2069, 0.8452, 0.1211], ["O", 0.2993, 0.5074, 0.1875], ["Zr", 0.9531, 0.0404, 0.0146], ["O", 0.8391, 0.1688, 0.6241], ["Mg", 0.3851, 0.9931, 0.5752], ["O", 0.5751, 0.4356, 0.5711], ["Mg", 0.9152, 0.6257, 0.7573], ["Mg", 0.0803, 0.4693, 0.8465], ["O", 0.5917, 0.9196, 0.4531], ["O", 0.8345, 0.0225, 0.1562], ["O", 0.6033, 0.894, 0.8756], ["O", 0.5736, 0.7175, 0.6225], ["Mg", 0.0612, 0.3089, 0.2092], ["Mg", 0.3332, 0.3935, 0.9018], ["O", 0.5591, 0.1448, 0.9411], ["O", 0.0825, 0.6899, 0.1176], ["O", 0.3643, 0.0964, 0.4258], ["O", 0.7064, 0.7108, 0.0574], ["O", 0.5679, 0.9851, 0.1178], ["Mg", 0.1462, 0.5334, 0.0915], ["Zr", 0.1621, 0.9234, 0.8152], ["O", 0.748, 0.5328, 0.7092], ["O", 0.2916, 0.0074, 0.1114], ["O", 0.4148, 0.5958, 0.3905], ["O", 0.1074, 0.9274, 0.2618], ["O", 0.9597, 0.5726, 0.925], ["O", 0.1472, 0.6615, 0.4148], ["O", 0.9984, 0.9459, 0.7282], ["Zr", 0.6917, 0.0698, 0.5148], ["Zr", 0.5725, 0.8251, 0.0462], ["O", 0.3047, 0.773, 0.2449], ["Mg", 0.9603, 0.2424, 0.5082], ["Mg", 0.5178, 0.1868, 0.3504], ["Mg", 0.5738, 0.3203, 0.906], ["O", 0.0841, 0.8425, 0.52], ["O", 0.3398, 0.2669, 0.6162], ["O", 0.1893, 0.3379, 0.8065], ["O", 0.0601, 0.3826, 0.0393], ["O", 0.0732, 0.5573, 0.6919], ["O", 0.2695, 0.8359, 0.9454], ["Mg", 0.9309, 0.1007, 0.7581], ["Zr", 0.3311, 0.6864, 0.8609], ["Mg", 0.515, 0.2689, 0.6405], ["Zr", 0.7969, 0.3598, 0.691], ["O", 0.5728, 0.5359, 0.1978], ["O", 0.4385, 0.7019, 0.0388], ["O", 0.077, 0.1081, 0.8685], ["Zr", 0.7331, 0.6422, 0.252], ["O", 0.871, 0.5992, 0.3735], ["O", 0.8116, 0.0803, 0.901], ["O", 0.9462, 0.2624, 0.338], ["O", 0.8603, 0.9817, 0.4358], ["O", 0.7923, 0.267, 0.1074], ["O", 0.1992, 0.4107, 0.4911], ["Mg", 0.4301, 0.1068, 0.0619], ["Mg", 0.2236, 0.443, 0.658], ["Mg", 0.9258, 0.9241, 0.2804], ["Zr", 0.3719, 0.3426, 0.1632], ["O", 0.47, 0.3916, 0.7875], ["O", 0.6074, 0.2204, 0.4994], ["O", 0.2757, 0.0238, 0.7217], ["O", 0.8513, 0.5468, 0.1311], ["O", 0.6574, 0.2546, 0.759], ["O", 0.5831, 0.7756, 0.2521], ["Mg", 0.1838, 0.088, 0.2136], ["Mg", 0.4263, 0.6482, 0.2106], ["O", 0.2379, 0.5499, 0.9294], ["O", 0.9113, 0.3574, 0.83], ["Mg", 0.0117, 0.6524, 0.2826], ["Zr", 0.2299, 0.5232, 0.3617], ["Zr", 0.5593, 0.4614, 0.3972], ["Zr", 0.9285, 0.8892, 0.5761], ["Zr", 0.5089, 0.7573, 0.4571], ["Zr", 0.907, 0.7113, 0.0284], ["O", 0.209, 0.7698, 0.7467], ["O", 0.0689, 0.4802, 0.2675]]}, "run_times": ["r²SCAN and HSE06 on the channel's crystal in our DFT code (8 atoms): 55 s on 16 vCPUs (Intel Xeon).", "melt, quench and vibrations of the glass with PET-MAD, 6 runs (113 atoms): 1,947 to 2,046 s each on 4 vCPUs (AMD EPYC).", "r²SCAN relaxation of the glass in our DFT code, 6 runs (113 atoms): 136 to 338 s each on 16 vCPUs (AMD EPYC, Intel Xeon).", "levels of the glass in our DFT code, once with HSE06 and twice with dielectric-dependent PBE0, 6 runs (113 atoms): 216 to 600 s each on 16 vCPUs (AMD EPYC, Intel Xeon).", "melt and quench of the insulator on the channel with PET-MAD, 10 runs (248 atoms): 419 to 1,731 s each on 16 vCPUs (AMD EPYC, Intel Xeon).", "r²SCAN relaxation of the stack in our DFT code, 10 runs (248 atoms): 406 to 639 s each on 16 vCPUs (Intel Xeon)."]}